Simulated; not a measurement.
{"formula": "NaICl2", "space_group": "R-3m", "property": "spin–orbit splittings at the band edges", "method": {"name": "r²SCAN with spin–orbit coupling", "program": "dft", "known_error": "In our tests on 11 semiconductors with no atom heavier than tellurium, r²SCAN's split-off energies were typically 5% under the measured ones (in Carrier and Wei, arXiv:cond-mat/0403409), while its gaps are usually too narrow, and its spin splittings have had only one test against measurement (Sakano et al., arXiv:1205.3005)."}, "notes": ["The bands, and so the gap, were made self-consistent with spin–orbit coupling, with no atom moved.", "The crystal has an inversion, which with time reversal keeps every level twofold, so no band's spins are split.", "Coordinates of k are in the reciprocal axes of the conventional cell.", "The remaining notes are on the crystal's structure and ground state.", "The gap of a halide in r²SCAN+rVV10 is typically 25 to 35% too narrow, by our tests.", "With spin–orbit coupling a gap in r²SCAN+rVV10 is usually too narrow, so it needn't be nearer the real one than the gap without."], "values": {"r²SCAN_gap_without_the_coupling_eV": 1.45, "r²SCAN_gap_with_the_coupling_eV": 1.21, "valence_top_at": "Γ", "conduction_bottom_at": "zone-boundary point k = (0, 0, 1.5)", "valence_spin_splitting_meV": 0, "valence_spin_splitting_coefficient_α_eV_Å": 0, "conduction_spin_splitting_meV": 0, "conduction_spin_splitting_coefficient_α_eV_Å": 0}, "structure": {"cell": {"a": 4.27, "c": 23.417}, "sites": [["Na", "3a", 0, 0, 0], ["I", "3b", 0, 0, 0.5], ["Cl", "6c", 0, 0, 0.3902]], "relaxed_in": "r²SCAN+rVV10", "starting_structure": "a calculated one from the Alexandria database"}, "ground_state": {"method": "r²SCAN+rVV10", "program": "dft", "energy_above_hull_meV_per_atom": 40, "magnetic_order": "none"}, "notes_on_the_results": {"notes": ["Without the coupling, neither edge is a threefold level that lies clear of the other bands, so no split-off energy is given."]}, "run_times": {"this_property": ["r²SCAN single point, 2 runs (4 atoms): 5 s (81 k-points) and 5 s (392 k-points) on 4 vCPUs (Intel Xeon).", "r²SCAN single point with band energies, 2 runs (4 atoms, 81 k-points): 4 s (bands at 68 k-points) and 4 s (bands at 24 k-points) on 4 vCPUs.", "r²SCAN+SOC single point with band energies (4 atoms, 81 k-points, with a search for the band edges over many further k-points): 5 s on 16 vCPUs (AMD EPYC).", "Together these used 2.5 vCPU-minutes."]}}